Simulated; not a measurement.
{"formula": "BaAuAl", "space_group": "P4/nmm", "property": "orbital make-up of the electronic states", "method": {"name": "r²SCAN, with Löwdin's projections of the states", "program": "our DFT code", "known_error": "In our tests on 61 crystals, our DFT code and VASP agreed within 0.05 eV on a centre and 1 point on a share nine times in ten, but another choice of orbitals often changes a share by 10 to 60% of itself, and typically moves a centre by 0.1 eV, or by 0.3 for an early metal's d and 0.7 for a metal's p."}, "notes": ["Our DFT code projects the states on free atoms' orbitals, made orthogonal by Löwdin's method, and our own script averages over energy, so counts and shares are approximate.", "A shell's centre is the mean energy of the middle 80% of its filled states, over all its element's atoms, and its marks are the means around their 10% and 90% points. Its count includes its share of the bonds, so a formally empty shell has one too.", "Energies are from the Fermi level, and states are counted down to −12 eV, or −17 for Ba 5p and Al 3p. A shell may have gaps between its marks, so its centre is a mean and needn't be a level. Weight in a distant band can pull a mark far out, and the centre too.", "Densities of states are of both spins, and are converged to about 5%, except beside narrow peaks and in dips. Those at the Fermi level are averaged over about 0.1 eV, so beside a steep edge they take in its tail.", "The rest of the states lies in shells that aren't named, such as most elements' outer s, or in no orbital, as between the atoms. Most metals' empty p shells aren't projected on, so their neighbours' counts and shares take in part of that weight.", "The empty d shell of Ba is projected on for the shares, and not for the counts.", "The d shell of Ba is wide enough to take in part of the neighbours' states, so its weight at the Fermi level can be too high.", "These states are calculated without spin–orbit coupling, which would split Au 5d and Ba 5p."], "caution": "The crystal's structure or ground state is in some doubt; see the notes after the results.", "structure": {"origin_choice": 2, "cell": {"a": 4.487, "c": 8.354}, "sites": [["Ba", "2c", 0.25, 0.25, 0.3271], ["Au", "2c", 0.25, 0.25, 0.8366], ["Al", "2a", 0.75, 0.25, 0]], "relaxed_in": "r²SCAN", "starting_structure": "a calculated one from the Alexandria database"}, "values": {"filled_shells": {"Ba 5p": {"electrons_per_atom": 6.0, "centre_eV": -14.08, "lower_mark_eV": -14.3, "upper_mark_eV": -13.9}, "Au 5d": {"electrons_per_atom": 9.6, "centre_eV": -5.11, "lower_mark_eV": -5.9, "upper_mark_eV": -4.3}, "Al 3p": {"electrons_per_atom": 2.5, "centre_eV": -3.06, "lower_mark_eV": -7.4, "upper_mark_eV": -0.3}}, "states_at_the_fermi_level_per_eV_per_atom": 0.56, "mean_states_per_eV_per_atom_in_ranges_from_the_fermi_level": {"−1.5 to 0 eV": 0.54, "−0.3 to 0 eV": 0.68, "0 to 0.3 eV": 0.48, "0 to 1.5 eV": 0.69}, "shares_at_the_fermi_level_percent": {"Ba 5d": 43, "Al 3p": 31, "Au 5d": 5, "the rest": 22}, "states_at_the_fermi_level_per_eV_per_atom_of_its_element": {"Ba 5d": 0.72, "Au 5d": 0.076, "Al 3p": 0.51}}, "ground_state": {"method": "r²SCAN", "program": "our DFT code", "energy_above_hull_meV_per_atom": 84, "magnetic_order": "none"}, "notes_on_the_results": {"notes": ["Within 1.5 eV of the Fermi level the density of states, per eV and atom and averaged over about 0.1 eV, is highest (1.43) at +1.20 eV. It stays above half of that from +1.02 to +1.43 eV. Within 1.5 eV of the Fermi level it is lowest (0.22) at the lower end of that range.", "The remaining notes are on the crystal's structure and ground state.", "The crystal lies 84 meV per atom above another structure of this formula, one from OQMD in space group P2_13."]}, "run_times": {"this_property": ["Our DFT code, r²SCAN single point with density of states, 2 runs (6 atoms, 320 k-points, 1,800-point k-mesh for the density of states): 33 to 52 s each on 4 vCPUs (Intel Xeon).", "Of these, the runs added for the analysis of the shells (methods run: r²SCAN) used 3.5 vCPU-minutes.", "Of these, the runs added for the analysis of the Fermi level (methods run: r²SCAN) used 2.2 vCPU-minutes.", "A calculation may also rest on runs that weren't added for it."]}}